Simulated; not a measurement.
{"formula": "Si", "space_group": "Fd-3m", "property": "a dopant's or impurity's charge states, levels and formation energy", "of": {"defect": "La on Si's site"}, "series": ["Guests on Si's site in Si (Fd-3m)", "La on Si's site in different crystals"], "results": {"r²SCAN": {"method": {"name": "r²SCAN supercell at one k-point, searched from several starting structures in PBEsol, corrected for its size, and set against HSE06's band edges, with the energies of the states that are stable or nearly so from a larger supercell of 128 atoms at four k-points", "program": "VASP 6.6.1 for the supercells and the alignment of the band edges, and our DFT code for the host's permittivities, gap in HSE06 and competing phases, with our own scripts for the search, the relaxations and the size correction", "known_error": "As it's run here, 23 levels of single acceptors were 0.20 eV from measured ones on average, or 48% of their mean depth, and mostly too deep. It gave no value for 1 more, which may be the harder ones. The tests of the method as it's run here weren't blind: the calculation, and our rules for which values count, were refined after results on those cases had been seen, though nothing was fitted to them. With earlier builds and no larger supercell, a blind test missed our pass mark on 15 acceptors, whose depths were 0.20 eV from measured ones on average (75% of the mean depth), and mostly too large. Formation energies were checked only for 8 interstitial 3d metals in Si, and were 0.43 eV (16%) from measured ones on average, and mostly too low.", "formation_energies": "They are VASP's, all shifted by under 0.01 eV, which is our DFT code's difference from it on single points at a charge of +1, each with its own elements. That is because VASP's PAW files here are lighter."}, "values": {"host_band_gap_in_HSE06_eV": 1.14, "stable_charges": [1, 0, -1], "transition_levels": [{"charges": "+1/0", "above_valence_band_eV": 0.6, "below_conduction_band_eV": 0.54}, {"charges": "0/-1", "above_valence_band_eV": 0.83, "below_conduction_band_eV": 0.31}], "formation_energy_with_fermi_level_at_valence_band_top_eV": {"+2": 4.11, "+1": 4.02, "0": 4.62, "-1": 5.45}, "formation_energy_with_fermi_level_in_mid_gap_eV": 4.59, "growth_for_these_energies": {"favours_the_defect": "most", "chemical_potentials_from_elements_at_0_K_eV": {"La": -2.09, "Si": 0.0}, "in_equilibrium_with": ["solid LaSi₂ from the Materials Project"]}, "unpaired_electrons": {"+1": 0, "0": 1, "-1": 0}}, "bader_charges": {"method": "Bader's partition of r²SCAN's density in our DFT code, on VASP's structures and spins, in units of e. They are usually much smaller than formal charges.", "doubt": "For this defect, or for many in silicon, our DFT code warned of the partition, or left some electrons in basins without a nucleus. So all these charges may be far off.", "by_the_cell's_charge": {"+1": {"guest": 1.4, "atom_that_it_replaces": 0.0, "nearest_neighbours": [{"element": "Si", "count": 8, "mean_charge": -0.25, "in_the_perfect_crystal": 0.0}]}, "0": {"guest": 1.41, "atom_that_it_replaces": 0.0, "nearest_neighbours": [{"element": "Si", "count": 8, "mean_charge": -0.23, "in_the_perfect_crystal": 0.0}]}, "−1": {"guest": 1.43, "atom_that_it_replaces": 0.0, "nearest_neighbours": [{"element": "Si", "count": 7, "mean_charge": -0.21, "in_the_perfect_crystal": 0.0}]}}}, "second_code": {"method": "Our DFT code repeated the stable states in r²SCAN as single points on VASP's structures and spins, with its own PAW files and its own energies of the elements. It then searched each for a lower electronic state, with the spin free and the atoms held. The structures, the band edges, any change in a larger supercell and any hydrogen-like estimate are taken from the first calculation, so those aren't checked.", "levels_above_valence_band": {"(+1/0)": {"VASP_eV": 0.6, "dft_eV": 0.6, "difference_as_percent_of_the_gap": -0.5}, "(0/−1)": {"VASP_eV": 0.83, "dft_eV": 0.82, "difference_as_percent_of_the_gap": -0.7}}, "formation_energy_from_the_elements_in_mid_gap": {"VASP_eV": 2.5, "dft_eV": 2.5, "difference_as_percent": -0.1}, "search_by_charge": {"+1": "It found no state more than 0.05 eV lower.", "0": "It found no state more than 0.05 eV lower.", "−1": "It found no state more than 0.05 eV lower."}}, "g0w0": {"method": "Our DFT code ran G₀W₀ from r²SCAN, without spin–orbit coupling, on the host's own cell, with a k-mesh of 5×5×5, and on the defect's closed shells, with the supercell's 54 sites and one k-point. A closed shell's quasiparticle gives the level with the atoms held, and our own code corrects that for the cell's size, taking its charge as a point. VASP's energy of the relaxation that follows is added where an electron leaves, and subtracted where one arrives. A level that takes several electrons at once is the mean of its steps. These levels weren't converged in the cell's size or checked against measurements, and a d or f level can depend strongly on the functional from which G₀W₀ starts.", "host's_gap_eV": 1.29, "levels": {"(+1/0)": {"r²SCAN's_level_as_percent_of_HSE06's_gap": 53, "G₀W₀'s_level_above_its_valence_band_eV": 0.68, "as_percent_of_its_gap": 53, "steps": [{"from_charge": 1, "to_charge": 0, "G₀W₀'s_level_with_the_atoms_held_eV": 0.97, "r²SCAN's_relaxation_energy_eV": 0.1, "change_in_a_larger_supercell_eV": -0.19}]}, "(0/−1)": {"r²SCAN's_level_as_percent_of_HSE06's_gap": 73, "G₀W₀'s_level_above_its_valence_band_eV": 0.91, "as_percent_of_its_gap": 71, "steps": [{"from_charge": -1, "to_charge": 0, "G₀W₀'s_level_with_the_atoms_held_eV": 0.82, "r²SCAN's_relaxation_energy_eV": 0.61, "doubt": "Relaxed from its copy nearest the initial structure, the final state lies 0.51 eV higher in this supercell, so the relaxation energy is unsure by at least that difference.", "change_in_a_larger_supercell_eV": -0.51}]}}}}, "HSE06": {"method": {"name": "HSE06 supercell at one k-point, with the atoms relaxed from where r²SCAN left them after a search in PBEsol, and corrected for its size, with r²SCAN's changes of energy in a larger supercell of 128 atoms at four k-points", "program": "Our DFT code, after the semilocal runs in VASP 6.6.1, with our own scripts for the search, the relaxations and the size correction", "known_error": "As it's run here, 22 levels of single acceptors were 0.12 eV from measured ones on average, or 29% of their mean depth. It gave no value for 2 more, which may be the harder ones. The tests of the method as it's run here weren't blind: the calculation, and our rules for which values count, were refined after results on those cases had been seen, though nothing was fitted to them."}, "values": {"host_band_gap_eV": 1.14, "stable_charges": [1, 0, -1], "transition_levels": [{"charges": "+1/0", "above_valence_band_eV": 0.56, "below_conduction_band_eV": 0.58}, {"charges": "0/-1", "above_valence_band_eV": 0.75, "below_conduction_band_eV": 0.39}]}}, "DD-RSH-CAM": {"method": {"name": "DD-RSH-CAM supercell at one k-point, with the atoms relaxed from where r²SCAN left them after a search in PBEsol, and corrected for its size, with r²SCAN's changes of energy in a larger supercell of 128 atoms at four k-points", "program": "Our DFT code, after the semilocal runs in VASP 6.6.1, with our own scripts for the search, the relaxations and the size correction", "known_error": "As it's run here, 20 levels of single acceptors were 0.53 eV from measured ones on average, or 122% of their mean depth, and mostly too deep. We count that as a miss. It gave no value for 4 more, which may be the harder ones. The tests of the method as it's run here weren't blind: the calculation, and our rules for which values count, were refined after results on those cases had been seen, though nothing was fitted to them."}, "values": {"host_band_gap_eV": 1.09, "stable_charges": [1, 0, -1], "transition_levels": [{"charges": "+1/0", "above_valence_band_eV": 0.52, "below_conduction_band_eV": 0.57}, {"charges": "0/-1", "above_valence_band_eV": 0.76, "below_conduction_band_eV": 0.33}]}}}, "agreement": "The functionals r²SCAN, HSE06 and DD-RSH-CAM agree that this defect can turn positive (a donor level) or negative (an acceptor level), and that it is stable at a charge of +1, 0 and −1. A level counts here however deep it is, and needn't dope the crystal. Of the levels that can be compared, (0/−1) differs most: r²SCAN, HSE06 and DD-RSH-CAM put it 73%, 66% and 70% of the way up their gaps, and differ by 7% of the gap. These results aren't independent: the hybrids start from r²SCAN's structures and spins, or from each other's, and try no other charge, and r²SCAN takes HSE06's band edges.", "formation_energy_from_the_elements_in_mid_gap": {"about": "The guest comes from its element at 0 K, and any atom that it replaces returns to its own, so no compound limits their chemical potentials. The Fermi level is in the middle of HSE06's gap, and each method has its own lowest charge there. The elements have r²SCAN's structures and magnetic orders in each method, but for weak moments and moves worth under 0.05 eV, and any change that r²SCAN found in a larger supercell is added in each. Unless it's noted otherwise, the r²SCAN and rev-vdW-DF2 values are VASP's, shifted by our DFT code's difference from it on single points in r²SCAN. The HSE06 value comes from the same code and supercells as its levels, with no dispersion forces. The rev-vdW-DF2 value comes from single points in VASP on r²SCAN's structures and spins, at each charge within 0.5 eV of the lowest in r²SCAN. HSE06's and rev-vdW-DF2's formation energies haven't been checked against measurements. The charge in mid-gap is +1 in r²SCAN, 0 in HSE06, 0 in rev-vdW-DF2. HSE06's value rests on elemental La, and a hybrid is poorly suited to a metal with partly filled d bands.", "r²SCAN": {"program": "VASP, shifted towards our DFT code", "charge": 1, "energy_eV": 2.5}, "HSE06": {"program": "our DFT code", "charge": 0, "energy_eV": 2.61, "by_charge_with_fermi_level_at_valence_band_top_eV": {"+1": 2.05, "0": 2.61, "−1": 3.36}}, "rev-vdW-DF2": {"program": "VASP, shifted towards our DFT code", "charge": 0, "energy_eV": 2.39}, "agreement": {"on_the_sign": "they agree", "spread_eV": 0.22, "spread_as_percent_of_the_mean_size": 9}}, "explaining_quantities": {"about": "These are for the first supercell, and the charges that came out stable, except those whose energy is only an estimate. Each functional relaxes from the last one's structure, and stops once it's predicted to gain under 8 meV more (16 in r²SCAN, after its first step), so distances may be a few hundredths of an Å off its own minimum, or still the last one's. One k-point can split bonds that should be equal, by as much as 6% for a soft centre in a narrow gap, and so a splitting of that size doesn't show a real distortion. A guest's move off its site may be false too. Orbitals are Kohn–Sham ones at the supercell's one k-point, which misses the band edges, and count from that functional's own valence-band top with no correction for the cell's charge, so they aren't transition levels. The nearest atoms needn't all be bonded.", "host_band_edges_on_r²SCAN's_structure_with_the_mean_potentials_aligned": {"r²SCAN": {"valence_band_top_eV": 0.0, "conduction_band_bottom_eV": 0.79}, "HSE06": {"valence_band_top_eV": -0.26, "conduction_band_bottom_eV": 0.88}}, "host_static_permittivity_in_r²SCAN_principal_values": [11.7, 11.7, 11.7], "r²SCAN": {"moments_and_shares": "within VASP's atomic spheres", "nearest_atoms_of_the_replaced_atom_Å": {"Si": [2.35, 2.35, 2.36, 2.36]}, "by_charge": {"+1": {"nearest_atoms_Å": {"Si": [2.8, 2.8, 2.96, 2.97, 3.27, 3.28, 3.29, 3.29, 3.45, 3.47]}, "guest_off_its_site_Å": 1.13, "largest_move_of_a_host_atom_Å": 0.9, "the_cell's_moment_μB": 0, "highest_filled_orbital": {"eV": -0.18, "percent_on_the_guest": 25}, "lowest_empty_orbital": {"eV": 0.77, "percent_on_the_guest": 16}}, "0": {"nearest_atoms_Å": {"Si": [2.89, 2.89, 2.95, 2.96, 3.28, 3.28, 3.29, 3.29, 3.53, 3.53]}, "guest_off_its_site_Å": 1.09, "largest_move_of_a_host_atom_Å": 1.0, "the_cell's_moment_μB": 1, "moment_on_the_guest_μB": 0.03, "highest_filled_orbital": {"eV": 0.49, "percent_on_the_guest": 12}, "lowest_empty_orbital": {"eV": 0.88, "percent_on_the_guest": 15}}, "-1": {"nearest_atoms_Å": {"Si": [2.82, 2.87, 2.93, 2.97, 3.0, 3.22, 3.29]}, "guest_off_its_site_Å": 1.14, "largest_move_of_a_host_atom_Å": 1.6, "the_cell's_moment_μB": 0, "highest_filled_orbital": {"eV": 0.35, "percent_on_the_guest": 11}, "lowest_empty_orbital": {"eV": 1.16, "percent_on_the_guest": 22}}}}, "HSE06": {"moments_and_shares": "Hirshfeld's and Voronoi's, in our DFT code", "nearest_atoms_of_the_replaced_atom_Å": {"Si": [2.35, 2.35, 2.36, 2.36]}, "by_charge": {"+1": {"nearest_atoms_Å": {"Si": [2.79, 2.79, 2.95, 2.95, 3.26, 3.27, 3.28, 3.28, 3.45, 3.47]}, "guest_off_its_site_Å": 1.12, "largest_move_of_a_host_atom_Å": 0.88, "the_cell's_moment_μB": 0, "highest_filled_orbital": {"eV": -0.2, "percent_on_the_guest": 13}, "lowest_empty_orbital": {"eV": 1.15, "percent_on_the_guest": 6}}, "0": {"nearest_atoms_Å": {"Si": [2.89, 2.89, 2.97, 2.98, 3.27, 3.27, 3.28, 3.28, 3.49, 3.5]}, "guest_off_its_site_Å": 1.13, "largest_move_of_a_host_atom_Å": 1.01, "the_cell's_moment_μB": 1, "moment_on_the_guest_μB": 0.05, "highest_filled_orbital": {"eV": 0.6, "percent_on_the_guest": 5}, "lowest_empty_orbital": {"eV": 1.23, "percent_on_the_guest": 6}}, "-1": {"nearest_atoms_Å": {"Si": [2.82, 2.88, 2.91, 2.97, 3.01, 3.2, 3.27]}, "guest_off_its_site_Å": 1.15, "largest_move_of_a_host_atom_Å": 1.6, "the_cell's_moment_μB": 0, "highest_filled_orbital": {"eV": 0.39, "percent_on_the_guest": 5}, "lowest_empty_orbital": {"eV": 1.54, "percent_on_the_guest": 8}}}}, "DD-RSH-CAM": {"moments_and_shares": "Hirshfeld's and Voronoi's, in our DFT code", "nearest_atoms_of_the_replaced_atom_Å": {"Si": [2.35, 2.35, 2.36, 2.36]}, "by_charge": {"+1": {"nearest_atoms_Å": {"Si": [2.8, 2.8, 2.96, 2.96, 3.25, 3.26, 3.27, 3.27, 3.44, 3.46]}, "guest_off_its_site_Å": 1.14, "largest_move_of_a_host_atom_Å": 0.89, "the_cell's_moment_μB": 0, "highest_filled_orbital": {"eV": -0.22, "percent_on_the_guest": 13}, "lowest_empty_orbital": {"eV": 1.13, "percent_on_the_guest": 6}}, "0": {"nearest_atoms_Å": {"Si": [2.89, 2.89, 2.98, 2.99, 3.26, 3.26, 3.26, 3.27, 3.48, 3.48]}, "guest_off_its_site_Å": 1.14, "largest_move_of_a_host_atom_Å": 1.02, "the_cell's_moment_μB": 1, "moment_on_the_guest_μB": 0.05, "highest_filled_orbital": {"eV": 0.55, "percent_on_the_guest": 5}, "lowest_empty_orbital": {"eV": 1.19, "percent_on_the_guest": 6}}, "-1": {"nearest_atoms_Å": {"Si": [2.83, 2.89, 2.91, 2.98, 3.0, 3.19, 3.27]}, "guest_off_its_site_Å": 1.16, "largest_move_of_a_host_atom_Å": 1.61, "the_cell's_moment_μB": 0, "highest_filled_orbital": {"eV": 0.35, "percent_on_the_guest": 5}, "lowest_empty_orbital": {"eV": 1.49, "percent_on_the_guest": 7}}}}}, "structure": {"host": {"relaxed_in": "r²SCAN", "relaxed_by": "our DFT code", "origin_choice": 2, "cell": {"a": 5.444}, "sites": [["Si", "8a", 0.125, 0.125, 0.125]], "starting_structure": "a measured one from the Crystallography Open Database"}, "defect_in_r²SCAN": {"supercell_vectors_Å": [[8.167, -8.167, 0.0], [8.167, 0.0, 8.167], [0.0, -8.167, 8.167]], "the_16_nearest_atoms_from_the_guest_by_charge_Å": {"+1": [["Si", 1.92, -1.95, 0.61], ["Si", -1.95, 1.92, 0.62], ["Si", 1.2, 1.2, -2.43], ["Si", -1.23, -1.24, -2.41], ["Si", -0.03, 2.82, 1.65], ["Si", 2.83, -0.03, 1.65], ["Si", -0.01, -2.85, 1.64], ["Si", -2.85, -0.01, 1.65], ["Si", 1.31, 1.31, 2.9], ["Si", -1.34, -1.35, 2.9], ["Si", 2.65, 2.64, -1.2], ["Si", -2.68, -2.69, -1.2], ["Si", -2.8, 2.78, -1.29], ["Si", 2.79, -2.81, -1.29], ["Si", 1.35, 4.06, 0.18], ["Si", 4.06, 1.34, 0.18]], "0": [["Si", 1.98, -1.97, 0.75], ["Si", -1.97, 1.97, 0.76], ["Si", -1.23, -1.24, -2.38], ["Si", 1.24, 1.23, -2.39], ["Si", 0.02, 2.81, 1.69], ["Si", -2.82, -0.02, 1.69], ["Si", -0.01, -2.82, 1.69], ["Si", 2.82, 0.01, 1.69], ["Si", -1.34, -1.35, 2.97], ["Si", 1.35, 1.34, 2.98], ["Si", 2.68, 2.67, -1.17], ["Si", -2.67, -2.68, -1.16], ["Si", -2.75, 2.74, -1.23], ["Si", 2.76, -2.76, -1.23], ["Si", -4.07, -1.37, 0.22], ["Si", 1.37, 4.07, 0.22]], "-1": [["Si", -0.39, -2.17, -1.77], ["Si", 2.29, 0.56, -1.63], ["Si", -1.4, 1.6, 2.01], ["Si", 2.07, -1.89, 0.98], ["Si", -2.03, 2.2, -0.25], ["Si", -1.87, -0.71, 2.52], ["Si", 0.92, 2.0, 2.45], ["Si", -1.81, -0.74, -2.98], ["Si", -3.2, 0.65, -1.63], ["Si", 0.92, 1.98, -2.94], ["Si", -0.47, 3.38, -1.62], ["Si", -1.79, -3.39, -0.32], ["Si", -3.17, -2.04, 1.06], ["Si", 3.6, 2.0, -0.32], ["Si", 2.25, 3.37, 1.06], ["Si", 0.91, -3.37, 2.43]]}}}, "notes": {"on all the methods": ["Charges from +3 to −1 were calculated, in a supercell of 54 atoms whose images lie 11.5 Å apart. There, at one mean-value k-point, away from Γ, VASP relaxed 70 defect structures with PBEsol, and then, with r²SCAN, the best at each charge that the defect held. A relaxation stops, often at its first step in the second functional, once it is predicted to gain under 4 meV more in the first or 8 meV in the second (16 after its first step), and that gain is counted. One that runs out of steps may have up to 50 meV left. The size correction (after Kumagai and Oba) uses a static permittivity of 11.7. Of the structures in PBEsol, 48 began from random distortions, at charges of +2, +1, 0 and −1, and one of these came to no usable end. Where PBEsol left other forms near the best there, the lowest few were relaxed in r²SCAN too. That stage found no clearly lower state that is counted. Since the first supercell's size can decide between close structures, three more of them, at charges of 0 and −1, were relaxed in r²SCAN in a larger one too. So were two that came of relaxing a winner's structure at a nearby charge in the first supercell, at charges of +1 and 0. For the charge −1 such a structure lies 0.17 eV (15% of HSE06's gap) below the earlier choice there, and 0.20 eV above it in the first supercell. It takes that one's place in both cells. A structure that was replaced didn't go on to the hybrids, in which it could be the lower. Its best at +3 was so far from stable in PBEsol that it was taken no further.", "At a charge of +2, +1 and 0 the larger supercell changed the energy by far more than is usual, so the two cells may have relaxed to different structures, and the energies and levels there are less sure.", "Only the nearest neighbours are listed, so longer bonds may be left out.", "Every value leaves out spin–orbit coupling, which in r²SCAN narrows the host's gap by 0.02 eV (2%).", "The host was relaxed with its symmetry kept. On a coarser k-mesh that both codes took, VASP's gap with the supercell's PAW files differs from our DFT code's in HSE06 by +0.010 eV (+0.9%), and in DD-RSH-CAM by +0.034 eV (+3.1%).", "DD-RSH-CAM's share of exact exchange comes from the electronic permittivity in r²SCAN, and wasn't made self-consistent. Fitted to the screening in the random-phase approximation on r²SCAN's bands, its inverse range is 1.23 Å⁻¹.", "The search can still miss a lower structure. In 91 settled defects of a random sample, twelve further random starting structures at each charge that they held lowered the least energy at some Fermi level by over 0.1 eV in 11, in r²SCAN's first supercell. The median of those falls was 0.4 eV (17% of the gap), and the largest 1.9 eV. Counting unstable charges too, 27 of 424 states fell by over 0.1 eV. This record's values include no such further random structures.", "To scale any error here, 0.1 eV is 8.8% of this crystal's gap in HSE06. The tests and other runs of ours that the methods' notes cite mostly used earlier builds of the programs."], "on r²SCAN": ["Aligned by the mean electrostatic potential, HSE06's valence-band top lies 0.26 eV below r²SCAN's, and its conduction-band bottom 0.09 eV above r²SCAN's, whose gap is 0.79 eV with the supercell's settings. Unless it is said below, a deep level stays put while those edges move, so its depth changes by that edge's shift.", "With r²SCAN, VASP also relaxed the states that are stable or nearly so in a larger supercell, of 128 atoms whose images lie 15.4 Å apart, and corrected them likewise. That changed their energies by +0.78 eV at +2, +0.95 eV at +1, +0.76 eV at 0 and +0.25 eV at −1. In that cell they and the perfect crystal were last relaxed with four k-points in place of one, which by itself changed their energies by up to 0.42 eV. The results include those changes, while the structures and the relaxation that follows a capture are the first cell's. Any other charge takes the change of the nearest one that was repeated, or of that one's earlier structure where the larger cell chose another. Counting from the valence-band top, and with the structures that the larger cell chose, the first cell alone gave (+1/0) at 0.79 eV. A still larger cell might move (+1/0), (0/−1) and the formation energy by up to as much again, either way.", "At a charge of −1, it has 7 Si at 2.82 to 3.29 Å, where Si had 4 Si at 2.36 Å, and lies 1.1 Å off the site, and one Si atom has moved 1.6 Å away from the defect's site. At a charge of 0, with one unpaired electron and 64% of the atoms' spin on four Si and one La, it has 8 Si at 2.89 to 3.29 Å, where Si had 4 Si at 2.36 Å, and lies 1.1 Å off the site, and 2 Si atoms have moved 1.0 Å away from the defect's site. At a charge of +1, it has 8 Si at 2.80 to 3.29 Å, where Si had 4 Si at 2.36 Å, and lies 1.1 Å off the site, and 2 Si atoms have moved 0.9 Å away from the defect's site.", "At a charge of −1 the defect can capture a hole from the valence-band top, which frees 0.83 eV. Its luminescence isn't settled, since too much of its relaxation depends on how the final state lies in the supercell. The atoms then move, by 10.6 amu^½ Å in mass-weighted distance. Any error in HSE06's gap passes into these energies. The two charges' structures weren't found in matching places and orientations, and copies that are alike in the crystal can differ in energy in this supercell at its one k-point. So the final state was relaxed again from its copy nearest the initial structure, and ended 0.51 eV higher.", "Where La has a partly filled d or f shell, its levels are less sure, since r²SCAN misplaces such a shell.", "The supercell's shape and volume were held, and the strain around this La reaches its images, so the formation energies may be too high or too low.", "The charge 0 is stable by only 0.11 eV, which is within this method's error, so it may not be stable at all.", "The chemical potentials rest on energies at 0 K in r²SCAN, by our DFT code, of the elements, the host and any competing phases, each relaxed within its symmetry and searched for lower magnetic states in small cells. Those phases were picked from lists of known and predicted crystals by earlier calculations and learned potentials' estimates, so one may have been missed. Unmeasured cells that seem to be only the host with a little of the guest weren't counted."], "on HSE06": ["Our DFT code then relaxed the perfect cell and four of the defect's structures in HSE06, on the same lattice. The perfect cell's atoms hardly moved. The valence-band top is the perfect cell's highest level, moved by HSE06's step from its k-point to the true top, and the gap of 1.1 eV is HSE06's by our DFT code.", "At each structure's end our DFT code searched for a lower electronic state, with the net spin free. The atoms were held in that search, so it can miss a state that is lower only once they have moved. For the states that count it found none more than 0.03 eV lower.", "With r²SCAN, VASP also relaxed the states that are stable or nearly so in a larger supercell, of 128 atoms whose images lie 15.4 Å apart, and corrected them likewise. That changed their energies by +0.78 eV at +2, +0.95 eV at +1, +0.76 eV at 0 and +0.25 eV at −1. In that cell they and the perfect crystal were last relaxed with four k-points in place of one, which by itself changed their energies by up to 0.42 eV. HSE06 wasn't run in that cell, and its energies at those charges are given the same changes. A still larger cell might move a level by up to as much again, either way. Any other charge takes the change of the nearest one that was repeated, or of that one's earlier structure where the larger cell chose another.", "As the Fermi level rises through the gap, the defect's charge goes from +1 to 0, then −1. (+1/0) lies 0.56 eV above the valence-band top and 0.58 eV below the conduction-band bottom. (0/−1) lies 0.75 eV above the valence-band top and 0.39 eV below the conduction-band bottom.", "Counting from the valence-band top, the study from r²SCAN's energies, in the same gap, has (+1/0) at 0.60 eV; (0/−1) at 0.83 eV.", "At a charge of −1, it has 7 Si at 2.82 to 3.27 Å, where Si had 4 Si at 2.36 Å, and lies 1.1 Å off the site, and one Si atom has moved 1.6 Å away from the defect's site. At a charge of 0, with one unpaired electron and 30% of the atoms' spin on two Si, it has 10 Si at 2.89 to 3.50 Å, where Si had 4 Si at 2.36 Å, and lies 1.1 Å off the site, and 2 Si atoms have moved 1.0 Å away from the defect's site. At a charge of +1, it has 8 Si at 2.79 to 3.28 Å, where Si had 4 Si at 2.36 Å, and lies 1.1 Å off the site, and 2 Si atoms have moved 0.9 Å away from the defect's site.", "The defect's own relaxation in HSE06 gained 0.01 eV at +2, 0.01 eV at +1, 0.01 eV at 0 and 0.01 eV at −1.", "At a charge of −1 the defect can capture a hole from the valence-band top, which frees 0.75 eV. Its luminescence isn't settled, since too much of its relaxation depends on how the final state lies in the supercell. The atoms then move, by 10.8 amu^½ Å in mass-weighted distance. Any error in HSE06's gap passes into these energies. The two charges' structures weren't found in matching places and orientations, and copies that are alike in the crystal can differ in energy in this supercell at its one k-point. So the final state was relaxed again from its copy nearest the initial structure, and ended 0.52 eV higher.", "Where La has a partly filled d or f shell, its levels are less sure, since its starting structures and spins come from semilocal functionals, and a hybrid too can misplace such a shell.", "The charge 0 is stable by only 0.09 eV, which is within this method's error, so it may not be stable at all."], "on DD-RSH-CAM": ["Our DFT code then relaxed the perfect cell and four of the defect's structures in DD-RSH-CAM, on the same lattice. The perfect cell's atoms hardly moved. The valence-band top is the perfect cell's highest level, moved by DD-RSH-CAM's step from its k-point to the true top, and the gap of 1.1 eV is DD-RSH-CAM's by our DFT code. DD-RSH-CAM's share of exact exchange falls from 100% at short range to 8% at long range, which is the inverse of the crystal's electronic permittivity, and is half way between at 0.4 Å.", "At each structure's end our DFT code searched for a lower electronic state, with the net spin free. The atoms were held in that search, so it can miss a state that is lower only once they have moved. For the states that count it found none more than 0.03 eV lower.", "With r²SCAN, VASP also relaxed the states that are stable or nearly so in a larger supercell, of 128 atoms whose images lie 15.4 Å apart, and corrected them likewise. That changed their energies by +0.78 eV at +2, +0.95 eV at +1, +0.76 eV at 0 and +0.25 eV at −1. In that cell they and the perfect crystal were last relaxed with four k-points in place of one, which by itself changed their energies by up to 0.42 eV. DD-RSH-CAM wasn't run in that cell, and its energies at those charges are given the same changes. A still larger cell might move a level by up to as much again, either way. Any other charge takes the change of the nearest one that was repeated, or of that one's earlier structure where the larger cell chose another.", "As the Fermi level rises through the gap, the defect's charge goes from +1 to 0, then −1. (+1/0) lies 0.52 eV above the valence-band top and 0.57 eV below the conduction-band bottom. (0/−1) lies 0.76 eV above the valence-band top and 0.33 eV below the conduction-band bottom.", "Counting from the valence-band top, the study from r²SCAN's energies, in HSE06's gap of 1.1 eV, has (+1/0) at 0.60 eV; (0/−1) at 0.83 eV. That puts (+1/0) 0.54 eV and (0/−1) 0.31 eV below HSE06's conduction-band bottom.", "At a charge of −1, it has 7 Si at 2.83 to 3.27 Å, where Si had 4 Si at 2.36 Å, and lies 1.2 Å off the site, and one Si atom has moved 1.6 Å away from the defect's site. At a charge of 0, with one unpaired electron, it has 10 Si at 2.89 to 3.48 Å, where Si had 4 Si at 2.36 Å, and lies 1.1 Å off the site, and 2 Si atoms have moved 1.0 Å away from the defect's site. At a charge of +1, it has 8 Si at 2.80 to 3.27 Å, where Si had 4 Si at 2.36 Å, and lies 1.1 Å off the site, and 2 Si atoms have moved 0.9 Å away from the defect's site.", "The defect's own relaxation in DD-RSH-CAM gained 0.01 eV at +2, 0.01 eV at +1, 0.01 eV at 0 and 0.01 eV at −1.", "At a charge of −1 the defect can capture a hole from the valence-band top, which frees 0.76 eV. Its luminescence isn't settled, since too much of its relaxation depends on how the final state lies in the supercell. The atoms then move, by 10.9 amu^½ Å in mass-weighted distance. Any error in DD-RSH-CAM's gap passes into these energies. The two charges' structures weren't found in matching places and orientations, and copies that are alike in the crystal can differ in energy in this supercell at its one k-point. So the final state was relaxed again from its copy nearest the initial structure, and ended 0.54 eV higher.", "Where La has a partly filled d or f shell, its levels are less sure, since its starting structures and spins come from semilocal functionals, and a hybrid too can misplace such a shell."]}, "run_times": ["HSE06 single point, with a search for lower states, in our DFT code (54 atoms): 11 s on one H100.", "HSE06 relaxation, with a search for lower states, in our DFT code, 2 runs (54 atoms): 12 to 17 s each on one H200.", "HSE06 band edges of the host in our DFT code (2 atoms): 4 s on 16 vCPUs (AMD EPYC).", "HSE06 relaxation, with a search for lower states, in our DFT code, 3 runs (54 atoms): 113 to 267 s each on 8 vCPUs (AMD EPYC, Intel Xeon).", "HSE06 relaxation, with a search for lower states, in our DFT code (54 atoms): 17 s on one H100.", "DD-RSH-CAM single point, with a search for lower states, in our DFT code (54 atoms): 16 s on one H100.", "DD-RSH-CAM relaxation, with a search for lower states, in our DFT code (54 atoms): 11 s on one H100.", "DD-RSH-CAM band edges of the host in our DFT code (2 atoms): 5 s on 16 vCPUs (AMD EPYC).", "DD-RSH-CAM relaxation, with a search for lower states, in our DFT code, 3 runs (54 atoms): 224 to 363 s each on 8 vCPUs (AMD EPYC, Intel Xeon).", "DD-RSH-CAM relaxation, with a search for lower states, in our DFT code, 2 runs (54 atoms): 17 to 18 s each on one H200.", "HSE06 single point, with a search for lower states, in our DFT code (54 atoms): 109 s on 8 vCPUs (Intel Xeon).", "DD-RSH-CAM single point, with a search for lower states, in our DFT code (54 atoms): 112 s on 8 vCPUs (AMD EPYC).", "HSE06 single point of a reference in our DFT code, 2 runs (2 to 4 atoms): 7 to 62 s each on 8 vCPUs (AMD EPYC).", "r²SCAN single point, with a search for lower states, in our DFT code, 4 runs (54 atoms): 32 to 62 s each on 8 vCPUs (AMD EPYC, Intel Xeon).", "r²SCAN single point of a reference in our DFT code, 2 runs (2 to 4 atoms): 3 to 9 s each on 8 vCPUs (AMD EPYC).", "G₀W₀ of the host in our DFT code (2 atoms): 4 s on 32 vCPUs (AMD EPYC).", "G₀W₀ of a doped supercell in our DFT code, 2 runs (54 atoms): 53 to 57 s each on 16 vCPUs (AMD EPYC, Intel Xeon)."]}